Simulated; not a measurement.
{"formula": "Au2InSb", "space_group": "R-3m", "property": "optical response and colour of a metal", "method": {"name": "r²SCAN", "program": "dft", "known_error": "In our tests on 21 metals, its reflectance near 633 nm missed the measured one by 4 percentage points in the median, but by 19 to 28 in copper, TiN and AuAl₂, and in an earlier test by 38 in VN."}, "notes": ["The spectrum is that of independent particles, without local fields or spin–orbit coupling. The free electrons' damping isn't calculated, but taken as 0.1 eV. The transitions between bands are smeared by 0.1 eV, and their lifetimes, which would smooth peaks and dips, are left out.", "A reflectance is a flat surface's at normal incidence, and the colour is that of its mirror reflection in daylight. They and ε are means over polarisations. The film is free-standing and has that mean ε, and the sunlight is AM1.5G. The sphere is far smaller than the wavelength, and a value for a range is a mean over photon energy. The dip is the lowest clear local minimum from 390 to 750 nm, and its place is only rough.", "r²SCAN puts the filled d bands of Au too high, so any transitions from them begin too low, in a true metal by some tenths of an eV.", "The lowest plasmon is taken as the first energy at which ε₁ rises through zero with an ε₂ under 2, or under 5 if that zero is sharp. The strongest peak of energy loss can lie far higher. Over 8 eV ε₁ often grazes zero, so the plasmon can be many eV wide, and another zero could have counted. Its energy hasn't been tested against measurement."], "values": {"unscreened_plasma_energy_of_free_electrons_eV": 8.53, "polarisation_of_plasmon_and_onset": "none, as they are those of the mean ε", "lowest_plasmon_eV": 9.97, "interband_onset_eV": null, "reflectance_percent": {"450 nm": 78, "550 nm": 79, "633 nm": 79, "650 nm": 80}, "permittivity_at_633_nm": {"ε1": -23, "ε2": 18}, "dip_in_reflectance": {"wavelength_nm": 480, "reflectance_percent": 78}, "interband_ε2": {"0.5 eV": 91, "0.75 eV": 65, "1 eV": 43, "1.25 eV": 33, "1.5 eV": 24, "2 eV": 18, "3 eV": 7.4, "5 eV": 3.5}, "plasmonic_quality_−ε1/ε2_at_633_nm": 1.3, "colour_CIELAB": {"L*": 91, "a*": 0, "b*": 0, "C*": 0}, "sunlight_absorbed_by_an_opaque_piece_percent": 16, "daylight_through_a_10_nm_film_percent": 18, "width_of_hyperbolic_range_eV": 0.0, "absorption_of_a_small_sphere_in_water_um2_per_um3": {"400 to 700 nm": 8.7, "700 to 1350 nm": 1.6}, "mean_interband_ε2_from_800_to_2500_nm": 48}, "structure": {"cell": {"a": 4.107, "c": 18.857}, "sites": [["Au", "6c", 0, 0, 0.2502], ["In", "3a", 0, 0, 0], ["Sb", "3b", 0, 0, 0.5]], "relaxed_in": "r²SCAN", "starting_structure": "a calculated one from the Alexandria database"}, "ground_state": {"method": "r²SCAN", "program": "dft", "energy_above_hull_meV_per_atom": 66, "magnetic_order": "none"}, "notes_on_the_results": {"notes": ["The free electrons' plasma energy is 8.53 eV (8.6 across c and 8.5 along c). With the transitions between bands, the lowest plasmon lies at 9.97 eV, where the mean ε₁ rises through zero and ε₂, with the free electrons' part, is 1.2.", "Up to 8 eV, the mean ε₂ of the transitions between bands has a local peak of 3.5 at 5.0 eV. It is already over 1 at 0.3 eV, the lowest energy that is looked at, so no onset is given. A clear window, in which it stays under 1 just above the plasmon, is looked for only where the plasmon lies under 5 eV.", "The absorption of a small sphere of it in water has no strong, clear peak between 0.5 and 5 eV, but rises to 148 μm² per μm³ by 5 eV. The sphere's plasmon needs ε₁ near −3.5 and a small ε₂.", "The remaining notes are on the crystal's structure and ground state.", "The crystal lies 66 meV per atom above another structure of this formula, one built by analogy with a form of Pt₂InSb, in space group P-6m2."]}, "run_times": {"this_property": ["r²SCAN single point with independent-particle optics (4 atoms, 864 k-points, 62 bands, k·p interpolation between the k-points): 49 s on 4 vCPUs (Intel Xeon)."]}}